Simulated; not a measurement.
{"title": "Selective deposition: binding and first reactions of RuCp₂ [bis(cyclopentadienyl)ruthenium] on Si(100)-(2×1), with one OH and one H on each dimer, and every OH on the same side of the row", "notation": "A star marks what is bound to the surface. Cp is cyclopentadienyl.", "series": [{"series": "Selective deposition: RuCp₂ [bis(cyclopentadienyl)ruthenium] on each surface", "what_changes": "the surface"}, {"series": "Selective deposition: each precursor on Si(100)-(2×1), with one OH and one H on each dimer, and every OH on the same side of the row", "what_changes": "the precursor"}], "method": {"slab": "The slab was cut from the bulk crystal, with 7 atomic layers and an H-capped back. The lowest 2 layers and their H are held. The best arrangements from annealing with the learned potential PET-MAD-S were at most 0.01 eV lower in DFT. For this record DFT relaxed all but the 32 held atoms of the slab's 84 (Si₅₆H₂₄O₄), in a periodic cell of 10.87 by 10.87 Å at 90° (1.18 nm²) that is 32.5 Å high.", "dft": "Plane-wave PAW DFT, with a cutoff of 540 eV (around which the plane waves fade out), a 2×2 mesh of k-points shifted from Γ by 0.5 and 0.5 of a step, Gaussian smearing of 0.01 eV and a dipole correction. Each gas is one molecule in a box, at the same cutoff. Structures were converged on r²SCAN+rVV10's own forces, to 0.03 eV/Å unless a doubt says otherwise, by our optimiser, in which a learned potential only chooses the next point. Each energy is then a single point with a search for lower electronic states, magnetic ones included. The values in HSE06-D3(BJ), optB88-vdW, rev-vdW-DF2 and ωB97M-V are such single points on r²SCAN+rVV10's structures, and not those methods' own minima or saddles. ωB97M-V was run only where r²SCAN+rVV10 gives the slab a gap of over 1.2 eV in all the states concerned.", "search_for_poses": "Poses of the whole molecule were proposed by the learned potential PET-MAD-S 1.6.0 and another learned potential, from 240 starts and by brief heating. DFT relaxed 6 of the lowest. The bound state is the lowest that stayed whole, of those and of the reactions' own starts, and a lower one may exist.", "search_for_reactions": "The sorts of reaction were chosen by rule, from the molecule's groups and the face's sites. Each was searched with the potential PET-MAD (PET-MAD-S 1.6, learned from r²SCAN without spin), with D3(BJ) added, from many docked starts at a few sites of each kind and from the lowest poses, by climbing from half-made bonds and by driving them. A second search with a learned potential proposed further paths. DFT followed the likeliest paths of the likeliest sorts, going by their tops and by how firmly their products are held. A product is its own path's, and a lower one may lie at another site. A saddle has a negative curvature in DFT, and was followed down on both sides. No barrier was searched for between the gas, the bound state and a path's own start. A lower path, or another reaction altogether, may exist.", "warnings": "The optimiser's points go through the program's interface for dynamics, which can warn of a trajectory's energy whenever the search jumps to an unrelated structure. A real change of electronic state at a given structure shows against its single point, and is then listed as a doubt.", "states": "All of these are r²SCAN+rVV10's, unless a key names another method. An atom's number is its place in the cell, and a bonded neighbour is any atom within about 1.3 times the sum of the covalent radii, which at a saddle can be a mere contact. Energies count from the surface before the step, with any arriving gas far away. An imaginary wavenumber is from DFT's curvature along a direction that the optimiser's model gave, so its size is a lower limit. Bader's charges are left out where their basins were doubtful, and on a slab with covalent bonds between like atoms, where their signs can mislead. Löwdin's are on another scale, and are too positive by the electrons that their orbitals miss, as their mean shows. A slab's gap and edges are those of the whole thin slab at its k-points, surface states and underside included, so they aren't the material's own. Those points omit Γ, so they can overstate even the slab's gap, and serve only to compare states. Where a molecule has no bound empty level, its LUMO is a state of its box. The dipole is the whole cell's, and is positive where its positive end is on top. Lists of vibrations hold the other atoms still, and so can give a smaller imaginary one. Positions are those of the molecule and the atoms that hold it, with the vacuum along +z."}, "known_errors": ["This method's transition states missed our check against measurements: r²SCAN+rVV10 put 18 of 19, mostly of small molecules on silicon and metals, lower against the gas than experiments do, and was off by 0.38 eV on average (76% of their mean size, or 3.7 decades in a rate at 250 °C), and rev-vdW-DF2 by 0.30 eV (59%). A second check judged r²SCAN+rVV10's mean errors by pass marks that we fixed beforehand. Its measurements are mostly of small molecules, and its desorptions mostly of weakly bound ones, near 200 K. The 55 free-energy barriers to desorption from metals were 22% off, mostly too high, which passes, but is no better than guessing one value for all (rev-vdW-DF2 was 30% off, mostly too low, and misses). Without Au and Ag r²SCAN+rVV10's error is 32%, which would miss. The 31 on bare oxides and graphite were 18% off, which passes (rev-vdW-DF2 was 29% off, and misses). The 20 prefactors of desorption were 1.5 decades off, mostly too high, which only just passes, but is no better than guessing one value for all. The 16 free-energy barriers to a first reaction on metals were 26% off, mostly too low, which misses (rev-vdW-DF2 was 26% off, mostly too low, and misses). The 14 free-energy barriers to a layer's decomposition on metals were 51% off, mostly too high, which misses, and is no better than guessing one value for all (rev-vdW-DF2 was 50% off, and misses). The worst was four times too high, in a perfect layer that left its fragments no free site, and 3 more layers gave no value. The 10 chances that a precursor reacts at a collision were 4.2 decades off, too high in 8, which misses, and is no better than guessing one value for all (rev-vdW-DF2 was 4.0 decades off, too high in 8, and misses). About half of those references are our estimates from the dose that saturates a face, whereas the calculation is for its best site. The 12 chances that H₂ or CH₄ reacts at a collision with a metal were 1.6 decades off, too high in 12, which passes (rev-vdW-DF2 was 1.0 decades off, too high in 10, and passes). The 43 full layers' densities were 27% off, which misses. On metals the outcome was right for 42 of 43 molecules that react on heating, and 18 of 27 that leave whole, which misses. Another 5 of its slowest cases hadn't ended. No rate was checked for a precursor of Mo, Ru or Hf, on a native oxide, or for any precursor on a layer.", "In r²SCAN+rVV10, 39 bound states moved by 0.02 eV on average (1% of the binding), and by 0.2 eV at most. The tops of 34 fastest reactions moved by 0.11 eV (11% of the barrier): four were lower by 0.1 to 0.5 eV, and three were higher, the worst by 0.8 and 1.2 eV. Once a slower reaction's top fell by 0.5 eV, which made it the fastest. Both searches share their potentials and their rules for sites, so they can miss the same path.", "Outside the rates, energies are electronic ones, extrapolated to no smearing, with no zero-point, thermal or entropy terms and no spin–orbit coupling. They hold for this slab and coverage, and the slab's size wasn't varied for this case.", "The face is one ideal slab, without steps, defects or impurities other than any that its description names, and it carries one such molecule in each cell.", "These are calculated steps on ideal slabs, and no forecast of whether or where a film grows, even where the methods agree. A rule that we built on such steps called 22 of 50 published cases of selective deposition rightly (44%), where always saying “no selectivity” gets 25."], "binding": {"value": {"quantity": "adsorption energy, which is negative where it binds. With its sign turned it's the barrier to desorption, if none lies in the way of adsorption", "eV": {"r²SCAN+rVV10": -0.88, "HSE06-D3(BJ)": -0.88, "optB88-vdW": -0.94, "rev-vdW-DF2": -0.78, "ωB97M-V": -0.91}, "agreement": "The slab's 5 methods with dispersion agree on the sign, and span 0.16 eV, or 18% of r²SCAN+rVV10's value."}, "relaxed_poses_above_the_lowest_in_r²SCAN+rVV10_eV": "0.00, 0.06, 0.06, 0.17, 0.17, 0.18. These are the relaxations' own energies, before any search for a lower magnetic state.", "shortest_distances_Å": {"its Ru to the face's H": 2.55}, "states": {"the surface alone": {"bonded_neighbours_Å": {"H74": "O73 0.96", "H84": "O83 0.96"}, "loewdin_charges_e": {"H74": 0.43, "H84": 0.43, "mean of all atoms": 0.04}, "gap_eV": {"r²SCAN+rVV10": 1.54, "HSE06-D3(BJ)": 1.99}, "band_edges_from_the_vacuum_eV": {"r²SCAN+rVV10": {"highest_filled": -4.92, "lowest_empty": -3.38}, "HSE06-D3(BJ)": {"highest_filled": -5.22, "lowest_empty": -3.23}}, "dipole_e_Å": 0.22}, "the free molecule": {"bonded_neighbours_Å": {"Ru85": "10 C at 2.18 to 2.18"}, "loewdin_charges_e": {"Ru85": 0.64, "mean of all atoms": 0.04}, "homo_lumo_gap_eV": {"r²SCAN+rVV10": 4.29, "HSE06-D3(BJ)": 5.16}}, "the bound molecule": {"bonded_neighbours_Å": {"H74": "O73 0.98", "H84": "O83 0.98", "Ru85": "10 C at 2.18 to 2.20"}, "loewdin_charges_e": {"H74": 0.37, "H84": 0.37, "Ru85": 0.62, "mean of all atoms": 0.04}, "gap_eV": {"r²SCAN+rVV10": 1.55, "HSE06-D3(BJ)": 2.0}, "dipole_e_Å": 0.6}}, "vibrations": {"method": "r²SCAN+rVV10, harmonic, with imaginary wavenumbers written as negative", "moving_atoms": "C10H10Ru", "zero_point_energy_less_the_reactants_eV": 0.04, "wavenumbers_per_cm": [3241, 3238, 3234, 3229, 3227, 3223, 3217, 3215, 3202, 3199, 1436, 1435, 1434, 1434, 1390, 1385, 1369, 1365, 1272, 1271, 1125, 1122, 1074, 1070, 1063, 1062, 1019, 1018, 1009, 1008, 921, 914, 906, 902, 870, 866, 852, 848, 841, 836, 833, 827, 823, 819, 607, 607, 602, 597, 446, 444, 390, 389, 388, 331, 168, 165, 77, 76, 67, 56, 50, 37, 24]}, "positions_Å": "O73 3.06 5.68 16.44; H74 2.56 5.19 17.12; O83 -0.24 2.38 16.44; H84 0.24 2.87 17.12; Ru85 1.19 4.25 19.05; C86 -0.67 5.09 19.82; C87 -0.88 4.68 18.47; C88 0.00 5.44 17.64; C89 0.76 6.32 18.47; C90 0.34 6.10 19.82; H91 -1.18 4.71 20.69; H92 -1.59 3.95 18.13; H93 0.05 5.38 16.56; H94 1.49 7.03 18.13; H95 0.73 6.62 20.69; C96 1.80 2.63 20.38; C97 2.81 3.64 20.38; C98 3.33 3.75 19.05; C99 2.63 2.80 18.23; C100 1.69 2.11 19.05; H101 1.22 2.31 21.23; H102 3.13 4.21 21.23; H103 4.12 4.40 18.72; H104 2.83 2.60 17.19; H105 1.03 1.32 18.73"}, "reactions": [{"sort": "exchange of its C₅H₅ with the face's O–H", "equation": "O–H* + RuCp₂ → O–Ru(C₅H₅)* + CpH", "reacting_bonds": {"where_the_path's_search_began": "at an OH bonded to one Si, with that group's own hydrogen, from a start that also touches an OH bonded to one Si", "bonds_to_form": ["H82–C96", "Ru85–O81"], "bonds_to_break": ["O81–H82"], "pairs_that_the_search_drew_together": ["Ru85–O75"], "bonds_free_to_break_or_stay": ["Ru85–C96", "Ru85–C97", "Ru85–C98", "Ru85–C99", "Ru85–C100"]}, "outcome": "One saddle was found on the path. The product has a lower form, which a learned potential found and DFT relaxed, and the way to it wasn't calculated.", "doubts": ["Its rate, and any one energy for its whole equation, let the by-product leave as the product takes its settled form, which has more bonds to the face. No barrier to that was searched for, so the rate is an upper limit."], "values": [{"quantity": "barrier, from the bound molecule to the highest saddle", "eV": {"r²SCAN+rVV10": 2.21, "HSE06-D3(BJ)": 2.39, "optB88-vdW": 2.05, "rev-vdW-DF2": 2.11, "ωB97M-V": 2.61}, "agreement": "The slab's 5 methods with dispersion span 0.56 eV, or 25% of r²SCAN+rVV10's value."}, {"quantity": "energy of the highest saddle, from the reactants apart", "eV": {"r²SCAN+rVV10": 1.34, "HSE06-D3(BJ)": 1.51, "optB88-vdW": 1.11, "rev-vdW-DF2": 1.33, "ωB97M-V": 1.7}, "agreement": "The slab's 5 methods with dispersion agree on the sign, and span 0.59 eV, or 44% of r²SCAN+rVV10's value."}, {"quantity": "reaction energy with all the products on the surface, from the reactants apart", "eV": {"r²SCAN+rVV10": 0.45, "HSE06-D3(BJ)": 0.68, "optB88-vdW": 0.23, "rev-vdW-DF2": 0.45, "ωB97M-V": 0.74}, "agreement": "The slab's 5 methods with dispersion agree on the sign, and span 0.51 eV, or 113% of r²SCAN+rVV10's value."}, {"quantity": "reaction energy with the by-product in the gas, from the reactants apart", "eV": {"r²SCAN+rVV10": 2.19, "HSE06-D3(BJ)": 2.26, "optB88-vdW": 1.85, "rev-vdW-DF2": 2.05, "ωB97M-V": 2.32}, "agreement": "The slab's 5 methods with dispersion agree on the sign, and span 0.47 eV, or 21% of r²SCAN+rVV10's value."}, {"quantity": "the same, with the product in its settled form", "eV": {"r²SCAN+rVV10": 1.71, "HSE06-D3(BJ)": 1.78, "optB88-vdW": 1.48, "rev-vdW-DF2": 1.63, "ωB97M-V": 1.97}, "agreement": "The slab's 5 methods with dispersion agree on the sign, and span 0.49 eV, or 29% of r²SCAN+rVV10's value."}, {"quantity": "desorption energy of the by-product, which includes the surface's relaxation afterwards, with no barrier searched for", "eV": {"r²SCAN+rVV10": 1.75, "HSE06-D3(BJ)": 1.58, "optB88-vdW": 1.62, "rev-vdW-DF2": 1.61, "ωB97M-V": 1.58}, "agreement": "The slab's 5 methods with dispersion agree on the sign, and span 0.17 eV, or 10% of r²SCAN+rVV10's value."}], "states": [{"state": "the path's start", "is": "a minimum", "energy_eV": -0.82, "lengths_Å": {"H82–C96": 2.56, "Ru85–O81": 3.5, "O81–H82": 0.97, "Ru85–O75": 3.5, "Ru85–C96": 2.19, "Ru85–C97": 2.18, "Ru85–C98": 2.18, "Ru85–C99": 2.19, "Ru85–C100": 2.2}, "bonded_neighbours_Å": {"O75": "H76 0.98, Si50 1.67", "O81": "H82 0.97, Si55 1.65", "H82": "O81 0.97", "Ru85": "10 C at 2.17 to 2.20", "C96": "H101 1.08, C97 1.43, C100 1.43, Ru85 2.19", "C97": "H102 1.08, C96 1.43, C98 1.43, Ru85 2.18", "C98": "H103 1.08, C99 1.43, C97 1.43, Ru85 2.18", "C99": "H104 1.08, C98 1.43, C100 1.43, Ru85 2.19", "C100": "H105 1.08, C96 1.43, C99 1.43, Ru85 2.20"}, "loewdin_charges_e": {"O75": -0.75, "O81": -0.73, "H82": 0.37, "Ru85": 0.63, "C96": -0.18, "C97": -0.18, "C98": -0.18, "C99": -0.18, "C100": -0.18, "mean of all atoms": 0.04}, "gap_eV": {"r²SCAN+rVV10": 1.54, "HSE06-D3(BJ)": 1.99}, "dipole_e_Å": 0.62}, {"state": "the saddle", "is": "a saddle", "energy_eV": 1.34, "lengths_Å": {"H82–C96": 1.31, "Ru85–O81": 2.14, "O81–H82": 1.29, "Ru85–O75": 3.63, "Ru85–C96": 2.95, "Ru85–C97": 2.41, "Ru85–C98": 2.16, "Ru85–C99": 2.44, "Ru85–C100": 2.94}, "angles_deg": {"O81–H82–C96": 150, "Ru85–C96–H82": 60, "H82–O81–Ru85": 93, "C96–Ru85–O81": 56, "C97–Ru85–O81": 78, "C98–Ru85–O81": 108, "C99–Ru85–O81": 96, "C100–Ru85–O81": 68}, "imaginary_wavenumber_per_cm": 1054, "bonded_neighbours_Å": {"O75": "H76 0.97, Si50 1.67", "O81": "Si55 1.64, Ru85 2.14", "H82": "C96 1.31", "Ru85": "8 C at 2.10 to 2.44, O81 2.14", "C96": "H101 1.08, H82 1.31, C100 1.44, C97 1.47", "C97": "H102 1.08, C98 1.41, C96 1.47, Ru85 2.41", "C98": "H103 1.08, C97 1.41, C99 1.44, Ru85 2.16", "C99": "H104 1.08, C100 1.39, C98 1.44, Ru85 2.44", "C100": "H105 1.08, C99 1.39, C96 1.44"}, "loewdin_charges_e": {"O75": -0.75, "O81": -0.75, "H82": 0.3, "Ru85": 0.74, "C96": -0.29, "C97": -0.2, "C98": -0.19, "C99": -0.22, "C100": -0.08, "mean of all atoms": 0.04}, "gap_eV": {"r²SCAN+rVV10": 1.5, "HSE06-D3(BJ)": 1.96}, "dipole_e_Å": 0.6}, {"state": "the path's end", "is": "a minimum", "energy_eV": 0.45, "lengths_Å": {"H82–C96": 1.09, "Ru85–O81": 2.1, "O81–H82": 2.27, "Ru85–O75": 3.89, "Ru85–C96": 2.74, "Ru85–C97": 2.23, "Ru85–C98": 2.15, "Ru85–C99": 2.16, "Ru85–C100": 2.25}, "bonded_neighbours_Å": {"O75": "H76 0.98, Si50 1.66", "O81": "Si55 1.62, Ru85 2.10", "H82": "C96 1.09", "Ru85": "O81 2.10, 9 C at 2.15 to 2.25", "C96": "H82 1.09, H101 1.10, C97 1.51, C100 1.51", "C97": "H102 1.08, C98 1.41, C96 1.51, Ru85 2.23", "C98": "H103 1.08, C97 1.41, C99 1.44, Ru85 2.15", "C99": "H104 1.08, C100 1.41, C98 1.44, Ru85 2.16", "C100": "H105 1.08, C99 1.41, C96 1.51, Ru85 2.25"}, "loewdin_charges_e": {"O75": -0.76, "O81": -0.81, "H82": 0.19, "Ru85": 0.87, "C96": -0.25, "C97": -0.19, "C98": -0.15, "C99": -0.14, "C100": -0.18, "mean of all atoms": 0.04}, "gap_eV": {"r²SCAN+rVV10": 1.51, "HSE06-D3(BJ)": 1.95}, "dipole_e_Å": 0.94}, {"state": "the surface after the step", "is": "a minimum", "lengths_Å": {"Ru85–O81": 1.88, "Ru85–O75": 3.53}, "bonded_neighbours_Å": {"O75": "H76 0.97, Si50 1.67", "O81": "Si55 1.65, Ru85 1.88", "Ru85": "O81 1.88, C86 2.09, C87 2.10, C90 2.13, C88 2.14, C89 2.16"}, "loewdin_charges_e": {"O75": -0.75, "O81": -0.78, "Ru85": 0.59, "mean of all atoms": 0.04}, "gap_eV": {"r²SCAN+rVV10": 1.53, "HSE06-D3(BJ)": 1.97}, "band_edges_from_the_vacuum_eV": {"r²SCAN+rVV10": {"highest_filled": -4.36, "lowest_empty": -2.84}, "HSE06-D3(BJ)": {"highest_filled": -4.61, "lowest_empty": -2.64}}, "dipole_e_Å": 0.58}, {"state": "the leaving gas", "is": "a molecule of C₅H₆", "lengths_Å": {"H82–C96": 1.1}, "bonded_neighbours_Å": {"H82": "C96 1.10", "C96": "H101 1.10, H82 1.10, C100 1.50, C97 1.50", "C97": "H102 1.08, C98 1.35, C96 1.50", "C98": "H103 1.08, C97 1.35, C99 1.46", "C99": "H104 1.08, C100 1.35, C98 1.46", "C100": "H105 1.08, C99 1.35, C96 1.50"}, "loewdin_charges_e": {"H82": 0.23, "C96": -0.28, "C97": -0.14, "C98": -0.14, "C99": -0.14, "C100": -0.14, "mean of all atoms": 0.04}, "homo_lumo_gap_eV": {"r²SCAN+rVV10": 4.15, "HSE06-D3(BJ)": 5.0}}, {"state": "the settled product", "bonded_neighbours_Å": {"O75": "H76 0.97, Si50 1.67", "O81": "Si55 1.64, Ru85 2.00", "Ru85": "H80 1.72, O81 2.00, C88 2.12, C90 2.14, C89 2.15, C87 2.16, C86 2.18, Si54 2.60"}, "loewdin_charges_e": {"O75": -0.75, "O81": -0.78, "Ru85": 0.68, "mean of all atoms": 0.04}, "gap_eV": {"r²SCAN+rVV10": 1.45, "HSE06-D3(BJ)": 1.96}, "dipole_e_Å": 0.48}], "vibrations_at_its_top": {"method": "r²SCAN+rVV10, harmonic, with imaginary wavenumbers written as negative", "moving_atoms": "C10H11ORu", "zero_point_energy_less_the_reactants_eV": -0.11, "wavenumbers_per_cm": [3246, 3229, 3224, 3213, 3212, 3205, 3204, 3187, 3182, 3150, 1480, 1461, 1434, 1432, 1424, 1392, 1380, 1367, 1332, 1271, 1268, 1129, 1122, 1106, 1077, 1069, 1063, 1062, 1013, 1007, 1002, 995, 955, 926, 923, 898, 877, 854, 851, 843, 841, 832, 824, 815, 811, 783, 766, 672, 625, 595, 575, 458, 431, 426, 384, 327, 254, 235, 186, 158, 131, 110, 101, 75, 73, 49, 39, 30, -1058]}, "positions_Å": {"the saddle": "Si50 5.91 7.64 14.96; Si55 8.71 10.29 15.06; O75 5.35 7.97 16.49; H76 5.94 8.51 17.04; O81 8.39 10.64 16.63; H82 7.72 11.70 16.91; Ru85 7.88 9.66 18.47; C86 9.68 8.62 18.86; C87 8.85 7.75 18.08; C88 7.65 7.51 18.79; C89 7.72 8.21 20.04; C90 8.98 8.89 20.08; H91 10.66 8.99 18.59; H92 9.09 7.34 17.11; H93 6.82 6.91 18.44; H94 6.96 8.22 20.80; H95 9.34 9.52 20.89; C96 6.97 12.37 17.74; C97 7.56 11.98 19.02; C98 6.72 11.04 19.66; C99 5.69 10.70 18.72; C100 5.79 11.55 17.62; H101 7.04 13.38 17.35; H102 8.39 12.49 19.49; H103 6.74 10.76 20.70; H104 4.89 9.99 18.88; H105 5.14 11.53 16.76", "the surface after the step": "Si50 5.93 7.65 14.95; Si55 8.64 10.34 14.95; O75 5.42 8.04 16.48; H76 6.02 8.63 16.97; O81 8.15 10.66 16.49; Ru85 7.87 9.91 18.20; C86 9.00 8.49 19.24; C87 7.77 7.90 18.80; C88 6.69 8.62 19.43; C89 7.26 9.63 20.25; C90 8.67 9.56 20.14; H91 9.99 8.19 18.94; H92 7.67 7.07 18.12; H93 5.64 8.44 19.27; H94 6.70 10.37 20.81; H95 9.38 10.23 20.60"}}, {"sort": "exchange of its C₅H₅ with the face's Si–H", "equation": "Si–H* + RuCp₂ → Si–Ru(C₅H₅)* + CpH, with further changes of bonds", "reacting_bonds": {"where_the_path's_search_began": "at a SiH bonded to three Si, with that group's own hydrogen", "bonds_to_form": ["H80–C86", "Ru85–Si54"], "bonds_to_break": ["Si54–H80"], "bonds_free_to_break_or_stay": ["Ru85–C86", "Ru85–C87", "Ru85–C88", "Ru85–C89", "Ru85–C90"]}, "outcome": "Two saddles were found on the path. The product has a lower form, which a learned potential found and DFT relaxed, and the way to it wasn't calculated.", "doubts": ["Some of these results are doubtful; see the notes after them."], "clusters": "A value “on a cluster” is the slab's in HSE06-D3(BJ), plus the named method's less HSE06-D3(BJ)'s on C10H28RuSi10, which is cut from each structure around the reacting atoms, with H on its 16 cut bonds. A gas is its own cluster. Those runs are the DFT code's, all-electron and scalar-relativistic, with the functionals in x2c-TZVPPall with added diffuse functions, and with no counterpoise correction. Whatever the cluster leaves out, such as most of a molecule's binding by dispersion, stays the hybrid's. As a test of the cut, the change from r²SCAN+rVV10 to HSE06-D3(BJ) in the barrier differs by 0.06 eV between cluster and slab, or 2% of that value.", "values": [{"quantity": "barrier, from the bound molecule to the highest saddle", "eV": {"r²SCAN+rVV10": 2.43, "HSE06-D3(BJ)": 2.51, "optB88-vdW": 2.25, "rev-vdW-DF2": 2.29}, "agreement": "The slab's 4 methods with dispersion span 0.26 eV, or 11% of r²SCAN+rVV10's value."}, {"quantity": "energy of the highest saddle, from the reactants apart", "eV": {"r²SCAN+rVV10": 1.55, "HSE06-D3(BJ)": 1.63, "optB88-vdW": 1.31, "rev-vdW-DF2": 1.5, "ωB97M-V on a cluster": 1.99}, "agreement": "The slab's 4 methods with dispersion agree on the sign, and span 0.32 eV, or 21% of r²SCAN+rVV10's value."}, {"quantity": "energy of the path's last minimum, from the reactants apart. It lies near or above the products apart, and no barrier between the two is known", "eV": {"r²SCAN+rVV10": 1.37, "HSE06-D3(BJ)": 1.4, "optB88-vdW": 1.13, "rev-vdW-DF2": 1.35, "ωB97M-V on a cluster": 1.7}, "agreement": "The slab's 4 methods with dispersion agree on the sign, and span 0.27 eV, or 20% of r²SCAN+rVV10's value."}, {"quantity": "reaction energy with the by-product in the gas, from the reactants apart", "eV": {"r²SCAN+rVV10": 0.58, "HSE06-D3(BJ)": 0.67, "optB88-vdW": 0.5, "rev-vdW-DF2": 0.53, "ωB97M-V on a cluster": 1.01}, "agreement": "The slab's 4 methods with dispersion agree on the sign, and span 0.17 eV, or 29% of r²SCAN+rVV10's value."}, {"quantity": "the same, with the product in its settled form", "eV": {"r²SCAN+rVV10": 0.42, "HSE06-D3(BJ)": 0.53, "optB88-vdW": 0.34, "rev-vdW-DF2": 0.37}, "agreement": "The slab's 4 methods with dispersion agree on the sign, and span 0.19 eV, or 45% of r²SCAN+rVV10's value."}], "notes": ["Where two minima follow each other on the path, the saddle between them wasn't located. They can differ in conformation or in bonding."], "states": [{"state": "saddle 2", "is": "a saddle", "energy_eV": 1.55, "lengths_Å": {"H80–C86": 1.45, "Ru85–Si54": 2.42, "Si54–H80": 2.57, "Ru85–C86": 2.21, "Ru85–C87": 2.3, "Ru85–C88": 3.17, "Ru85–C89": 3.54, "Ru85–C90": 3.05}, "angles_deg": {"Si54–H80–C86": 119, "Ru85–C86–H80": 48, "H80–Si54–Ru85": 39, "C86–Ru85–Si54": 98, "C87–Ru85–Si54": 97, "C88–Ru85–Si54": 120, "C89–Ru85–Si54": 134, "C90–Ru85–Si54": 125}, "imaginary_wavenumber_per_cm": 788, "bonded_neighbours_Å": {"Si54": "Si46 2.38, Si45 2.40, Si55 2.48, Ru85 2.42", "H80": "Ru85 1.65", "Ru85": "H80 1.65, C98 2.16, C97 2.17, C96 2.20, C86 2.21, C100 2.26, C99 2.27, C87 2.30, Si54 2.42", "C86": "H91 1.09, C87 1.47, C90 1.48, Ru85 2.21", "C87": "H92 1.08, C88 1.39, C86 1.47, Ru85 2.30", "C88": "H93 1.08, C87 1.39, C89 1.43", "C89": "H94 1.08, C90 1.37, C88 1.43", "C90": "H95 1.08, C89 1.37, C86 1.48"}, "loewdin_charges_e": {"Si54": -0.08, "H80": 0.07, "Ru85": 0.55, "C86": -0.2, "C87": -0.22, "C88": -0.08, "C89": -0.16, "C90": -0.11, "mean of all atoms": 0.04}, "gap_eV": {"r²SCAN+rVV10": 0.74, "HSE06-D3(BJ)": 1.3}, "dipole_e_Å": 0.78}, {"state": "the path's end", "is": "a minimum", "energy_eV": 1.37, "lengths_Å": {"H80–C86": 1.16, "Ru85–Si54": 2.44, "Si54–H80": 3.17, "Ru85–C86": 2.41, "Ru85–C87": 2.25, "Ru85–C88": 3.25, "Ru85–C89": 3.8, "Ru85–C90": 3.41}, "bonded_neighbours_Å": {"Si54": "Si46 2.38, Si45 2.39, Si55 2.48, Ru85 2.44", "H80": "C86 1.16, Ru85 1.91", "Ru85": "H80 1.91, C96 2.13, C100 2.14, C97 2.16, C98 2.17, C99 2.23, C87 2.25, C86 2.41, Si54 2.44", "C86": "H91 1.10, H80 1.16, C90 1.49, C87 1.50, Ru85 2.41", "C87": "H92 1.09, C88 1.38, C86 1.50, Ru85 2.25", "C88": "H93 1.08, C87 1.38, C89 1.44", "C89": "H94 1.08, C90 1.36, C88 1.44", "C90": "H95 1.08, C89 1.36, C86 1.49"}, "loewdin_charges_e": {"Si54": -0.17, "H80": 0.15, "Ru85": 0.54, "C86": -0.24, "C87": -0.21, "C88": -0.1, "C89": -0.14, "C90": -0.12, "mean of all atoms": 0.04}, "gap_eV": {"r²SCAN+rVV10": 0.97, "HSE06-D3(BJ)": 1.57}, "dipole_e_Å": 0.8, "other_bonds_since_the_reactants": "H80–Ru85 formed"}, {"state": "the surface after the step", "is": "a minimum", "lengths_Å": {"Ru85–Si54": 2.36}, "bonded_neighbours_Å": {"Si54": "Ru85 2.36, Si46 2.36, Si45 2.37, Si55 2.41", "Ru85": "H79 1.61, C98 2.23, C97 2.24, C99 2.26, C96 2.28, C100 2.30, Si54 2.36, Si53 2.37, Si45 2.44"}, "loewdin_charges_e": {"Si54": 0.02, "Ru85": 0.44, "mean of all atoms": 0.04}, "gap_eV": {"r²SCAN+rVV10": 1.07, "HSE06-D3(BJ)": 1.49}, "band_edges_from_the_vacuum_eV": {"r²SCAN+rVV10": {"highest_filled": -4.68, "lowest_empty": -3.6}, "HSE06-D3(BJ)": {"highest_filled": -4.93, "lowest_empty": -3.45}}, "dipole_e_Å": 0.34, "other_bonds_since_the_reactants": "Si45–Ru85, Si53–Ru85 and H79–Ru85 formed, and Si53–H79 parted"}, {"state": "the settled product", "bonded_neighbours_Å": {"Si54": "Si45 2.36, Si46 2.36, Si55 2.41, Ru85 2.37", "Ru85": "H79 1.62, C98 2.22, C99 2.22, C97 2.26, C100 2.26, C96 2.32, Si53 2.37, Si54 2.37, Si45 2.47"}, "loewdin_charges_e": {"Si54": 0.02, "Ru85": 0.44, "mean of all atoms": 0.04}, "gap_eV": {"r²SCAN+rVV10": 1.12, "HSE06-D3(BJ)": 1.54}, "dipole_e_Å": 0.29}], "notes_on_the_results": {"doubts": ["By the surface after the step, Si53–H79 parted too. The energies include that."]}}], "rates": {"about": "Rates are by transition-state theory, from each named method's energies on r²SCAN+rVV10's structures, with a value for each temperature. The spread is the range of the methods' logarithms. rev-vdW-DF2 and optB88-vdW are close kin, so their agreement shows little. Gases are ideal, with their translation, rigid rotation, symmetry number and spin. Calculated vibrations are r²SCAN+rVV10's harmonic ones, of the whole molecule and of the surface's light atoms that it engages. A small imaginary one counts as real, and any under 50 cm⁻¹ is raised to that. Estimated vibrations come from a rule of ours, which turns a gas's rigid motions into soft vibrations and is fitted to calculated ones, so their prefactors are only typical ones. On 919 calculated states, most of them outside that fit, it misses the free energy's thermal part by 12% on average (about 13-fold in a rate at 280 °C), and by far more with bulky ligands, so it's shifted to match a like calculated state where there is one. Every site is taken to cover 0.2 nm², to match the calculated one, to ignore its neighbours and to trap each molecule that strikes it while it's empty. Desorption follows from that by detailed balance. “At once” marks a constant over kT/h, about 10¹³ s⁻¹, where this theory fails and no spread is given. A reaction's rate is how fast an unreacted site is converted for good, if that were its only reaction. A product can fall back until its by-product leaves, or until a further step uses it up, which is assumed to take a second. Only the time that a site spends unreacted is counted, so a rate can exceed that step's. The rate includes the wait for a molecule, so it can't exceed the collisions, and methods that all reach that limit may still differ on the barrier. Tunnelling, other conformers and a weakly bound molecule's free gliding are left out, so the spread isn't the whole error. These are single steps on an ideal face, and not rates of growth.", "celsius": [150, 250, 350, 450], "gas_pressure_Pa": 10, "log10_collisions_with_a_site_per_second": [4.2, 4.2, 4.1, 4.1], "the_whole_molecule": {"vibrations": "calculated", "entropy_of_adsorption_J_per_mol_K_at_250_C_and_1_bar": -165, "desorption": {"log10_prefactor_per_second_at_250_C": 16.6, "arrhenius_activation_energy_eV_at_250_C": {"r²SCAN+rVV10": 0.75, "rev-vdW-DF2": 0.66, "optB88-vdW": 0.82, "HSE06-D3(BJ)": 0.75, "ωB97M-V": 0.79}, "log10_rate_constant_per_second": {"r²SCAN+rVV10": [7.6, 9.3, 10.5, 11.3], "rev-vdW-DF2": [8.7, 10.2, 11.2, 11.9], "optB88-vdW": [6.8, 8.7, 9.9, 10.8], "HSE06-D3(BJ)": [7.6, 9.3, 10.5, 11.3], "ωB97M-V": [7.2, 9.0, 10.2, 11.1], "spread": [1.9, 1.5, 1.3, 1.1]}}, "log10_share_of_sites_taken_if_it_did_not_react": {"r²SCAN+rVV10": [-3.4, -5.2, -6.3, -7.2], "rev-vdW-DF2": [-4.5, -6.1, -7.1, -7.8], "optB88-vdW": [-2.6, -4.5, -5.8, -6.7], "HSE06-D3(BJ)": [-3.4, -5.1, -6.3, -7.2], "ωB97M-V": [-3.0, -4.8, -6.1, -7.0], "spread": [1.9, 1.6, 1.3, 1.1]}}, "reactions": [{"equation": "O–H* + RuCp₂ → O–Ru(C₅H₅)* + CpH", "vibrations": "calculated and estimated", "over_its_transition_state_from_the_bound_molecule": {"log10_prefactor_per_second_at_250_C": 12.4, "arrhenius_activation_energy_eV_at_250_C": {"r²SCAN+rVV10": 2.07, "rev-vdW-DF2": 1.97, "optB88-vdW": 1.91, "HSE06-D3(BJ)": 2.25, "ωB97M-V": 2.46}, "log10_rate_constant_per_second": {"r²SCAN+rVV10": [-12.3, -7.6, -4.4, -2.0], "rev-vdW-DF2": [-11.0, -6.6, -3.5, -1.3], "optB88-vdW": [-10.4, -6.0, -3.1, -0.9], "HSE06-D3(BJ)": [-14.4, -9.3, -5.8, -3.3], "ωB97M-V": [-17.0, -11.4, -7.5, -4.8], "spread": [6.6, 5.4, 4.4, 3.9]}}, "log10_reverse_rate_constant_per_second": {"r²SCAN+rVV10": [2.9, 4.6, 5.7, 6.6], "rev-vdW-DF2": [3.0, 4.7, 5.8, 6.6], "optB88-vdW": [3.0, 4.7, 5.8, 6.6], "HSE06-D3(BJ)": [3.6, 5.1, 6.2, 7.0], "ωB97M-V": [2.1, 3.9, 5.2, 6.1], "spread": [1.5, 1.2, 1.0, 0.9]}, "log10_chance_that_a_colliding_molecule_reacts_before_it_leaves": {"r²SCAN+rVV10": [-21.1, -17.2, -14.9, -13.4], "rev-vdW-DF2": [-20.3, -16.9, -14.8, -13.3], "optB88-vdW": [-18.4, -15.0, -13.1, -11.8], "HSE06-D3(BJ)": [-22.3, -18.6, -16.3, -14.6], "ωB97M-V": [-24.5, -20.4, -17.8, -15.9], "spread": [6.1, 5.4, 4.7, 4.1]}, "log10_rate_per_site_per_second_if_it_were_the_only_reaction": {"r²SCAN+rVV10": [-16.9, -13.0, -10.8, -9.2], "rev-vdW-DF2": [-16.1, -12.7, -10.6, -9.2], "optB88-vdW": [-14.2, -10.8, -8.9, -7.7], "HSE06-D3(BJ)": [-18.0, -14.4, -12.1, -10.5], "ωB97M-V": [-20.2, -16.2, -13.6, -11.7], "spread": [6.0, 5.4, 4.7, 4.0]}}, {"equation": "Si–H* + RuCp₂ → Si–Ru(C₅H₅)* + CpH, with further changes of bonds", "vibrations": "calculated", "over_its_transition_state_from_the_bound_molecule": {"log10_prefactor_per_second_at_250_C": 13.6, "log10_rate_constant_per_second": {"r²SCAN+rVV10": [-14.8, -9.4, -5.7, -3.0], "rev-vdW-DF2": [-13.1, -8.0, -4.6, -2.0], "optB88-vdW": [-12.7, -7.7, -4.3, -1.8], "HSE06-D3(BJ)": [-15.8, -10.1, -6.3, -3.6], "spread": [3.1, 2.4, 2.0, 1.8]}}, "log10_rate_per_site_per_second_if_it_were_the_only_reaction": {"r²SCAN+rVV10": [-18.2, -14.5, -12.0, -10.2], "rev-vdW-DF2": [-17.6, -14.1, -11.7, -9.9], "optB88-vdW": [-15.3, -12.2, -10.1, -8.5], "HSE06-D3(BJ)": [-19.1, -15.3, -12.7, -10.8], "spread": [3.8, 3.1, 2.6, 2.3]}}]}, "run_times": ["placing of the adsorbate's starts, by geometry alone: 5 s on 4 vCPUs (AMD EPYC).", "relaxations with a learned potential, and not DFT, 2 runs (105 atoms): 3 to 30 s each on one shared H100.", "anneals by molecular dynamics, and relaxations with a learned potential, and not DFT, 5 runs (94 to 105 atoms): 40 to 77 s each on one shared H100.", "search for poses with the learned potential PET-MAD-S 1.6.0 and D3 (105 atoms): 1,829 s on 16 vCPUs (AMD EPYC).", "r²SCAN+rVV10 relaxation, with the learned potential PET-MAD choosing the steps, 20 runs (84 to 105 atoms): 45 to 605 s each on 16 vCPUs (AMD EPYC, Intel Xeon).", "r²SCAN+rVV10 single point, with a search for lower electronic states, 33 runs (84 to 105 atoms): 54 to 632 s each on 16 vCPUs (AMD EPYC, Intel Xeon).", "r²SCAN+rVV10 relaxation of a molecule in the DFT code, with the learned potential PET-MAD choosing the steps, 5 runs (11 to 21 atoms): 28 to 64 s each on 8 vCPUs (AMD EPYC, Intel Xeon).", "r²SCAN+rVV10 single point of a molecule in the DFT code, with a search for lower electronic states, 5 runs (11 to 21 atoms): 49 to 96 s each on 8 vCPUs (AMD EPYC, Intel Xeon).", "search for the step's paths with the learned potential PET-MAD and D3(BJ), 2 runs (105 atoms): 3,880 to 6,312 s each on 16 vCPUs (AMD EPYC, Intel Xeon).", "first guesses at the step's saddles with the learned potential PET-MAD and D3(BJ), 2 runs (105 atoms): 205 to 249 s each on 16 vCPUs (Intel Xeon).", "searches for saddles and their ends with a learned potential, and not DFT, 6 runs (105 atoms): 12 to 332 s each on one shared H100.", "turning groups about their bonds, with no energies, 2 runs: 2 s each on 4 vCPUs (Intel Xeon).", "checks of the proposed structures with the learned potential PET-MAD and D3(BJ), 2 runs (105 atoms): 169 to 270 s each on 8 vCPUs (AMD EPYC).", "r²SCAN+rVV10 search for saddles and their ends in the DFT code, with the learned potential PET-MAD choosing the steps, 3 runs (105 atoms): 1,133 to 2,306 s each on 32 vCPUs (AMD EPYC).", "r²SCAN+rVV10 search for saddles and their ends in the DFT code, with the learned potential PET-MAD choosing the steps, 4 runs (105 atoms): 277 to 4,152 s each on 16 vCPUs (AMD EPYC, Intel Xeon).", "rev-vdW-DF2 single point of a molecule in the DFT code, with a search for lower electronic states, 5 runs (11 to 21 atoms): 24 to 43 s each on 8 vCPUs (AMD EPYC, Intel Xeon).", "optB88-vdW single point of a molecule in the DFT code, with a search for lower electronic states, 5 runs (11 to 21 atoms): 28 to 46 s each on 8 vCPUs (AMD EPYC, Intel Xeon).", "HSE06-D3(BJ) single point of a molecule in the DFT code, with a search for lower electronic states (21 atoms): 12 s on one H200.", "HSE06-D3(BJ) single point of a molecule in the DFT code, with a search for lower electronic states, 4 runs (11 atoms): 21 to 42 s each on 8 vCPUs (AMD EPYC, Intel Xeon).", "rev-vdW-DF2 single point, with a search for lower electronic states, 5 runs (84 to 105 atoms): 80 to 218 s each on 16 vCPUs (AMD EPYC, Intel Xeon).", "optB88-vdW single point, with a search for lower electronic states, 5 runs (84 to 105 atoms): 60 to 182 s each on 16 vCPUs (AMD EPYC, Intel Xeon).", "HSE06-D3(BJ) single point, with a search for lower electronic states, 5 runs (84 to 105 atoms): 465 to 1,742 s each on 16 vCPUs (AMD EPYC, Intel Xeon).", "rev-vdW-DF2 single points on 5 structures in the DFT code, with a search for lower electronic states, 2 runs (105 atoms): 481 to 1,131 s each on 16 vCPUs (AMD EPYC, Intel Xeon).", "optB88-vdW single points on 5 structures in the DFT code, with a search for lower electronic states, 2 runs (105 atoms): 1,297 to 1,327 s each on 16 vCPUs (Intel Xeon).", "HSE06-D3(BJ) single points on 5 structures in the DFT code, with a search for lower electronic states, 2 runs (105 atoms): 6,709 to 7,247 s each on 16 vCPUs (Intel Xeon).", "ωB97M-V single point, with a search for lower electronic states, 4 runs (84 to 105 atoms): 1,022 to 9,101 s each on 16 vCPUs (AMD EPYC, Intel Xeon).", "ωB97M-V single point of a molecule in the DFT code, with a search for lower electronic states (21 atoms): 16 s on one H200.", "ωB97M-V single point of a molecule in the DFT code, with a search for lower electronic states (11 atoms): 135 s on 8 vCPUs (Intel Xeon).", "rev-vdW-DF2 single points on 4 structures in the DFT code, with a search for lower electronic states, 2 runs (105 atoms): 764 to 1,024 s each on 16 vCPUs (Intel Xeon).", "optB88-vdW single points on 4 structures in the DFT code, with a search for lower electronic states, 2 runs (105 atoms): 404 to 956 s each on 16 vCPUs (AMD EPYC, Intel Xeon).", "HSE06-D3(BJ) single points on 4 structures in the DFT code, with a search for lower electronic states, 2 runs (105 atoms): 2,114 to 2,426 s each on 16 vCPUs (AMD EPYC).", "ωB97M-V single points on 4 structures in the DFT code, with a search for lower electronic states (105 atoms): 27,526 s on 16 vCPUs (Intel Xeon).", "r²SCAN+rVV10 force constants by finite differences in the DFT code, 13 runs (84 to 105 atoms): 123 to 2,650 s each on 16 vCPUs (AMD EPYC, Intel Xeon).", "r²SCAN+rVV10 force constants by finite differences in the DFT code, 2 runs (11 to 21 atoms): 508 to 819 s each on 8 vCPUs (AMD EPYC, Intel Xeon).", "single points of a molecule or a capped cluster in HSE06-D3(BJ), ωB97M-V, r²SCAN+rVV10, in a triple-zeta basis, in the DFT code, 3 runs (11 to 28 atoms): 13 to 70 s each on 8 vCPUs (Intel Xeon).", "single points of a molecule or a capped cluster in HSE06-D3(BJ), ωB97M-V, r²SCAN+rVV10, in a triple-zeta basis, in the DFT code, 5 runs (38 to 49 atoms): 54 to 153 s each on 16 vCPUs (AMD EPYC)."]}